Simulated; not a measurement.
{"formula": "Ca2BiAlO6", "space_group": "P2_1/c", "property": "Bader charges", "method": {"name": "r²SCAN, with Bader's analysis of the density", "program": "our DFT code", "known_error": "In our tests on over 100 crystals, our DFT code's and VASP's mean charges of an element differed by 0.01 e in the median, and by about 0.3 e at most, in perchlorates, where our DFT code's match a calculation with all the electrons."}, "notes": ["A Bader charge is not an oxidation state: in a salt it's usually smaller, and in an alloy it also counts how the atoms share the space.", "Our own script averages the atoms' charges, and gives any maximum of the density on a bond between two like atoms of a non-metal or metalloid to those atoms.", "The values leave out spin–orbit coupling.", "The remaining notes are on the crystal's structure and ground state.", "The gap in r²SCAN is typically 20 to 30% too narrow, by our tests."], "values": {"mean_charges_e": {"Ca": 1.6, "Bi": 2.59, "Al": 2.59, "O": -1.4}, "mean_basin_volumes_Å3": {"Ca": 11.3, "Bi": 12.0, "Al": 3.3, "O": 13.2}}, "structure": {"cell": {"a": 5.437, "b": 5.564, "c": 9.443, "beta": 124.83}, "sites": [["Ca", "4e", 0.2639, 0.0507, 0.751], ["Bi", "2a", 0, 0, 0], ["Al", "2d", 0.5, 0, 0.5], ["O", "4e", 0.1679, 0.0305, 0.2618], ["O", "4e", 0.2614, 0.694, 0.048], ["O", "4e", 0.3599, 0.2152, 0.0502]], "relaxed_in": "r²SCAN", "starting_structure": "a calculated one from the Alexandria database"}, "ground_state": {"method": "r²SCAN", "program": "our DFT code", "energy_above_hull_meV_per_atom": 16, "magnetic_order": "none"}, "run_times": {"this_property": ["Our DFT code, r²SCAN single point with Bader charges (20 atoms, 168 k-points): 10 s on 16 vCPUs (AMD EPYC)."]}}